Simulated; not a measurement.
{"formula": "Pu2Mo3Si4", "space_group": "P2_1/c", "property": "plasma frequency and Fermi velocity", "method": {"name": "r²SCAN", "program": "The DFT code and BoltzTraP2 26.3.1", "known_error": "In our tests on 28 metals, its plasma frequencies missed the measured ones by 13% in the median and were mostly too high, most of all in the magnets Fe and FeSn, at 1.7 and 2.6 times the measured."}, "notes": ["BoltzTraP2 interpolated the bands from 1469 irreducible k-points. The sums over the Fermi surface are at 300 K, without spin–orbit coupling. The plasma frequency is Drude's, unscreened. All electrons are taken to have one mean free path λ, which isn't calculated. Correlations that make electrons heavier are left out.", "In reality an actinide's 5f bands are much changed by spin–orbit coupling and by correlation, which are left out, so these figures are only a rough guide wherever those bands reach the Fermi level.", "These are the figures of the magnetic order that is given, and can change much with that order.", "The remaining notes are on the crystal's structure and ground state.", "A partly filled 5f shell has several states in r²SCAN, and a calculation can end in one that is up to 0.1 eV per atom above the lowest, with another gap and another ranking of the magnetic orders. In our tests, r²SCAN's volumes for metals with moments on plutonium ran from 6% too small to 10% too large.", "The ground state's moments on plutonium are the spins alone, without the orbital moments that spin–orbit coupling brings. The real moments on plutonium, and their order, may be quite different, and in many such metals they vanish.", "DFT can miss strong correlation in the 5f bands of plutonium, so the real states at the Fermi level may be quite different.", "r²SCAN can give a metal moments that are too large, or that the real one lacks, and can choose the wrong order."], "values": {"plasma_frequency_eV": 1.76, "rms_fermi_velocity_1e5_m_per_s": 1.58, "resistivity_times_mean_free_path_1e-16_ohm_m2": 29.3, "lowest_plasma_frequency_eV": 1.52, "highest_plasma_frequency_eV": 1.93, "resistivity_times_mean_free_path_along_best_axis_1e-16_ohm_m2": 24.9, "resistivity_times_mean_free_path_along_worst_axis_1e-16_ohm_m2": 38.1, "spin_polarisation_of_current_percent": -19}, "structure": {"cell": {"a": 6.892, "b": 6.907, "c": 6.772, "beta": 109.29}, "sites": [["Pu", "4e", 0.3127, 0.1649, 0.439], ["Mo", "2a", 0, 0, 0], ["Mo", "4e", 0.247, 0.6664, 0.2498], ["Si", "4e", -0.002, 0.1308, 0.6293], ["Si", "4e", 0.4102, 0.5455, 0.6276]], "relaxed_in": "r²SCAN", "starting_structure": "a calculated one from the Materials Project"}, "ground_state": {"method": "r²SCAN", "program": "dft", "energy_above_hull_meV_per_atom": 0, "magnetic_order": "ferromagnetic"}, "notes_on_the_results": {"notes": ["The plasma frequency is 1.93 eV along b, 1.81 at 5° from the normal to the ab plane and 1.52 at 5° from a, with a root mean square of 1.76.", "The resistivity times λ is 24.9 × 10⁻¹⁶ Ω m² along b, 27.6 at 11° from the normal to the ab plane and 38.1 at 11° from a, with a harmonic mean of 29.3.", "The mean plasma frequency is 1.12 eV for the majority spin and 1.36 eV for the minority spin, which add in squares. In these sums the two spins have 0.60 and 0.21 states per eV and atom, with root-mean-square velocities of 1.17 and 2.40 × 10⁵ m/s. With one relaxation time, the current's spin polarisation is 19%, in favour of the minority spin."]}, "run_times": {"this_property": ["r²SCAN single point with band energies, 12 runs (18 atoms, 320 k-points, spin-polarised): from 3.4 min (bands at 75 k-points) to 4.2 min (bands at 268 k-points) on 16 vCPUs (AMD EPYC), summing to 46 min.", "BoltzTraP2, band interpolation and Boltzmann transport, 4 runs (18 atoms): from 7 s (21 bands, 75 irreducible k-points) to 22 s (22 bands, 1,469 irreducible k-points) on 4 vCPUs (AMD EPYC), summing to 45 s.", "Together these used 12 vCPU-hours."]}}